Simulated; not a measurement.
{"formula": "Sr2MnSi2O7", "space_group": "P-42_1m", "property": "altermagnetism and spin splitting", "method": {"name": "r²SCAN+U (U = 1.7 eV on Mn)", "program": "dft", "known_error": "Its classing of a given order agreed with a second analysis for all 137 antiferromagnets in our tests, and r²SCAN overstated the largest splitting by 40% in the one metal that we set against photoemission (Yang et al., arXiv:2405.12575)."}, "notes": ["These values belong to the calculated collinear order, which may well not be the real one, and another order would have others.", "The splittings leave out spin–orbit coupling, and are between each band and the same band of the other spin at its k-point. Bands are paired in order of energy, which understates a splitting where they cross.", "A mean splitting is over a k-mesh with points where symmetry allows no splitting, which in our tests made it typically 5% too low, and can hide most of a small one.", "The remaining notes are on the crystal's structure and ground state.", "In our tests on oxides of divalent Mn or Ni, the gap in r²SCAN with a U was mostly too narrow, by up to 1.8 eV.", "r²SCAN+U can choose the wrong magnetic order, or give one to a crystal that really has none."], "structure": {"cell": {"a": 8.143, "c": 5.157}, "sites": [["Sr", "4e", 0.1665, 0.6665, 0.4939], ["Mn", "2a", 0, 0, 0], ["Si", "4e", 0.3632, 0.8632, 0.0616], ["O", "2c", 0, 0.5, 0.8335], ["O", "4e", 0.3601, 0.8601, 0.7511], ["O", "8f", 0.0784, 0.196, 0.7914]], "relaxed_in": "r²SCAN+U (U = 1.7 eV on Mn)", "starting_structure": "a measured one from the Crystallography Open Database"}, "values": {"is_altermagnet": true, "largest_spin_moment_within_a_sphere_μB": 4.05, "wave_type": "g", "mean_splitting_in_the_top_1_eV_of_filled_states_eV": 0.0, "mean_splitting_in_the_bottom_1_eV_of_empty_states_eV": 0.0, "largest_splitting_in_those_filled_states_eV": 0.004, "is_clearly_below_other_sorts_of_order": false, "best_other_order_less_best_altermagnet_meV_per_magnetic_atom": null}, "ground_state": {"method": "r²SCAN+U", "program": "dft", "energy_above_hull_meV_per_atom": 0, "magnetic_order": "antiferromagnetic"}, "notes_on_the_results": {"notes": ["In the calculated order, spins are parallel out to 5.16 Å, and opposed in all of the Mn–Mn pairs at 5.76 Å and in all at 7.73 Å. The real crystal's pattern can be another.", "It is an altermagnet, of g-wave type. No translation or inversion takes one spin's atoms to the other's, but a twofold screw rotation does. So the two spins' bands are split, with a sign that changes across four surfaces through Γ. Of the orders that were searched, the best that isn't an altermagnet came out no higher than it. That compares the best order of each sort on the structure and k-points of the search's rougher runs, and so leaves out what each gains by relaxing. Some planes of its magnetic atoms lie 5.8 Å apart, and with the spins reversed in every other period across those it would be no altermagnet. With no atom moved, that order lies 0.9 meV per Mn higher."]}, "run_times": {"this_property": ["r²SCAN+U single point (24 atoms, 24 k-points, spin-polarised): 26 s on 4 vCPUs (AMD EPYC).", "r²SCAN+U single point (48 atoms, 12 k-points, spin-polarised): 35 s on 16 vCPUs (Intel Xeon).", "Together these used 11 vCPU-minutes."]}}